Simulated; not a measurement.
{"formula": "Sc6Pt5Ga", "space_group": "P2/m", "property": "plasma frequency and Fermi velocity", "method": {"name": "r²SCAN", "program": "The DFT code and BoltzTraP2 26.3.1", "known_error": "In our tests on 28 metals, its plasma frequencies missed the measured ones by 13% in the median and were mostly too high, most of all in the magnets Fe and FeSn, at 1.7 and 2.6 times the measured."}, "notes": ["BoltzTraP2 interpolated the bands from 1958 irreducible k-points. The sums over the Fermi surface are at 300 K, without spin–orbit coupling. The plasma frequency is Drude's, unscreened. All electrons are taken to have one mean free path λ, which isn't calculated. Correlations that make electrons heavier are left out."], "structure": {"cell": {"a": 4.648, "b": 6.549, "c": 7.432, "beta": 107.99}, "sites": [["Sc", "2i", 0, 0.2403, 0], ["Sc", "4o", 0.3292, 0.2519, 0.6611], ["Pt", "1d", 0.5, 0, 0], ["Pt", "2m", 0.1735, 0, 0.345], ["Pt", "2n", 0.1523, 0.5, 0.2964], ["Ga", "1e", 0.5, 0.5, 0]], "relaxed_in": "r²SCAN", "starting_structure": "a calculated one from the Alexandria database"}, "values": {"plasma_frequency_eV": 4.73, "rms_fermi_velocity_1e5_m_per_s": 5.27, "resistivity_times_mean_free_path_1e-16_ohm_m2": 12.4, "lowest_plasma_frequency_eV": 4.38, "highest_plasma_frequency_eV": 5.03, "resistivity_times_mean_free_path_along_best_axis_1e-16_ohm_m2": 11.0, "resistivity_times_mean_free_path_along_worst_axis_1e-16_ohm_m2": 14.4}, "ground_state": {"method": "r²SCAN", "program": "dft", "energy_above_hull_meV_per_atom": 24, "magnetic_order": "none"}, "notes_on_the_results": {"notes": ["The plasma frequency is 5.03 eV along b, 4.75 at 2° from a and 4.38 at 2° from the normal to the ab plane, with a root mean square of 4.73. On their own k-mesh, these sums have 0.55 states per eV and atom at the Fermi level.", "The resistivity times λ is 11.0 × 10⁻¹⁶ Ω m² along b, 12.2 at 4° from a and 14.4 at 4° from the normal to the ab plane, with a harmonic mean of 12.4.", "The remaining notes are on the crystal's structure and ground state.", "The crystal's structure is within 0.1 Å of space group Cmmm."]}, "run_times": {"this_property": ["r²SCAN single point with band energies, 8 runs (12 atoms, 192 k-points): from 13 s (bands at 108 k-points) to 36 s (bands at 979 k-points) on 16 vCPUs (AMD EPYC), summing to 3.3 min.", "BoltzTraP2, band interpolation and Boltzmann transport, 4 runs (12 atoms, 8 bands): from 6 s (108 irreducible k-points) to 26 s (1,958 irreducible k-points) on 4 vCPUs (AMD EPYC), summing to 49 s.", "Together these used 57 vCPU-minutes."]}}